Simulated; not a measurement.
{"formula": "SrTaRh2", "space_group": "P4/mmm", "property": "plasma frequency and Fermi velocity", "method": {"name": "r²SCAN", "program": "The DFT code and BoltzTraP2 26.3.1", "known_error": "In our tests on 28 metals, its plasma frequencies missed the measured ones by 13% in the median and were mostly too high, most of all in the magnets Fe and FeSn, at 1.7 and 2.6 times the measured."}, "notes": ["BoltzTraP2 interpolated the bands from 1560 irreducible k-points. The sums over the Fermi surface are at 300 K, without spin–orbit coupling. The plasma frequency is Drude's, unscreened. All electrons are taken to have one mean free path λ, which isn't calculated. Correlations that make electrons heavier are left out."], "structure": {"cell": {"a": 3.196, "c": 7.633}, "sites": [["Sr", "1a", 0, 0, 0], ["Ta", "1b", 0, 0, 0.5], ["Rh", "2h", 0.5, 0.5, 0.312]], "relaxed_in": "r²SCAN", "starting_structure": "a calculated one from the Alexandria database"}, "values": {"plasma_frequency_eV": 3.97, "rms_fermi_velocity_1e5_m_per_s": 3.82, "resistivity_times_mean_free_path_1e-16_ohm_m2": 13.3, "lowest_plasma_frequency_eV": 2.85, "highest_plasma_frequency_eV": 4.43, "resistivity_times_mean_free_path_along_best_axis_1e-16_ohm_m2": 11.5, "resistivity_times_mean_free_path_along_worst_axis_1e-16_ohm_m2": 19.3}, "ground_state": {"method": "r²SCAN", "program": "dft", "energy_above_hull_meV_per_atom": 97, "magnetic_order": "none"}, "notes_on_the_results": {"notes": ["The plasma frequency is 4.43 eV in the ab plane and 2.85 along c, with a root mean square of 3.97. On their own k-mesh, these sums have 0.81 states per eV and atom at the Fermi level.", "The resistivity times λ is 11.5 × 10⁻¹⁶ Ω m² in the ab plane and 19.3 along c, with a harmonic mean of 13.3."]}, "run_times": {"this_property": ["r²SCAN single point with band energies, 6 runs (4 atoms, 576 k-points): from 6 s (bands at 105 k-points) to 28 s (bands at 320 k-points) on 4 vCPUs (Intel Xeon), summing to 2.0 min.", "r²SCAN single point with band energies (4 atoms, 576 k-points, bands at 1,560 k-points): 12 s on 16 vCPUs (Intel Xeon).", "BoltzTraP2, band interpolation and Boltzmann transport, 4 runs (4 atoms, 4 bands): from 4 s (105 irreducible k-points) to 15 s (1,560 irreducible k-points) on 4 vCPUs (AMD EPYC), summing to 31 s.", "Together these used 13 vCPU-minutes."]}}